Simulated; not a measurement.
{"reaction": "ZnMe(OEt) → ZnHMe + MeCHO", "what": "β-Hydride elimination from OEt in ethoxo(methyl)zinc, in the gas", "ligands": {"Me": "methyl", "OEt": "ethoxo"}, "about": "Each species is calculated as one uncharged molecule in vacuum, in its lowest form found, whatever its form in a real solid, liquid or vapour. Molecules are chosen to fill series, and some have never been made.", "series": ["β-Hydride elimination from X in ZnMeX, in the gas", "β-Hydride elimination from OEt in Zn(OEt)Z, in the gas"], "method": {"program": "The DFT code, in Gaussian basis sets, with all electrons and scalar relativity (X2C).", "structures": "Shapes, conformers and spins were searched with the learned potential OrbMol-v2. The lowest few of each spin were then relaxed in PBE0-D3(BJ), which also gave the harmonic vibrations. That used x2c-TZVPPall on C and H, and the energies' basis on other atoms.", "energies": "Single points on those structures, each with a search for lower electronic states, in x2c-TZVPPall (quadruple zeta from K on) with added diffuse functions, and with no counterpoise correction. Open shells are unrestricted, and so is a singlet where that lowers it. Each species has the spin that is lowest in ωB97M-V, which is the main method. ωB97M(2) is a double hybrid.", "CCSD(T)": "On restricted Hartree–Fock orbitals, in x2c-TZVPPall, plus MP2's change on going to x2c-QZVPPall with added diffuse functions. Hf to Hg instead have cc-pwCVTZ-PP and cc-pwCVQZ-PP, with core potentials. The valence is correlated, with any shells just under it, and the rest is frozen. It isn't extrapolated to a complete basis.", "thermal_terms": "An ideal gas at 1 bar, of rigid rotors with PBE0-D3(BJ)'s unscaled harmonic vibrations. The entropy of modes under about 100 cm⁻¹ is damped by Grimme's formula. Only one conformer counts, so entropies and free energies of floppy molecules are rough. All the methods share these terms, and the spin–orbit shift.", "charges_and_bond_orders": "Intrinsic charges and spin populations come from the DFT code's own form of intrinsic atomic orbitals, and bond orders are Wiberg–Mayer indices in similar orbitals.", "spin_orbit_coupling": "Only degenerate radicals' first-order lowering is counted, from their PBE0 orbitals, or for a free atom from the DFT code's built-in PBE atom."}, "check_against_measurements": "This kind of step is unchecked, as the check had no such case. On 16 measured enthalpies of reductive elimination (of H2, CH4, SiH4 or a halogen, mostly from groups 13 and 14), ωB97M-V is off by a mean of 11 kJ/mol (3.7%), and passes the marks that were set beforehand.", "check_of_the_search": "Of 139 random reactions that were searched again, with 2.5 times the effort and other random starts, 0 of 263 species and 2 of 32 saddles came out over 4 kJ/mol lower. The largest fall in a barrier was 41 kJ/mol (13%). The reaction enthalpies moved by a mean of 0.1 kJ/mol (0.04%). That leaves out 1 whose repeat hadn't ended.", "products_less_reactants": {"enthalpy_at_298_K_kJ_per_mol": {"ωB97M-V": 98.5, "PBE0-D3(BJ)": 107.6, "r²SCAN-D4": 107.1, "ωB97M(2)": 104.2, "CCSD(T)": 109.9}, "agreement": "The 5 values agree on its sign. They span 11 kJ/mol, or 11% of ωB97M-V's.", "its_parts_kJ_per_mol": {"ωB97M-V electronic energy": 118.9, "spin–orbit shift": 0.0, "PBE0-D3(BJ) zero-point energy": -21.5, "heating to 298 K": 1.1}, "PBE0-D3(BJ)_entropy_at_298_K_J_per_mol_K": 140, "ωB97M-V_Gibbs_energy_at_1_bar_kJ_per_mol": {"298 K": 57, "500 K": 25, "700 K": -6}, "D3(BJ)_dispersion's_part_of_PBE0's_value_kJ_per_mol": 6.7}, "barrier": {"path": "One step, in the reactant's spin, in which a hydrogen moves from the ligand's β carbon to the centre, through a four-membered ring. No other mechanism was searched, and one may be faster.", "search": "It's the lowest found in 16 tries with the learned potential OrbMol-v2, refined in PBE0-D3(BJ). Only the potential's own saddle, which lies close by, was followed downhill to both sides.", "check_against_measurements": "This reaction counts as unchecked, as the check had too few cases like it. A check on 9 measured activation energies (of β-hydride elimination from alkyls of B, Al and Ga, and of the decay of SiH4, Si2H6 and GeH4) missed its marks, as only 5 gave a saddle in PBE0. With ωB97M-V added for such saddles, 9 of the same cases give one, and ωB97M-V is off by a mean of 10 kJ/mol (6.3%), and most on Si2H6, whose saddle lies under its products. Its changes between like molecules are 83% off, and too few are clear for a verdict.", "from_the_separate_reactants_to_the_saddle_without_tunnelling": {"enthalpy_at_298_K_kJ_per_mol": {"ωB97M-V": 141.8, "PBE0-D3(BJ)": 138.3, "r²SCAN-D4": 128.3, "ωB97M(2)": 145.6, "CCSD(T)": 142.9}, "agreement": "The 5 values agree on its sign. They span 17 kJ/mol, or 12% of ωB97M-V's.", "its_parts_kJ_per_mol": {"ωB97M-V electronic energy": 158.8, "spin–orbit shift": 0.0, "PBE0-D3(BJ) zero-point energy": -16.2, "heating to 298 K": -0.7}, "PBE0-D3(BJ)_entropy_at_298_K_J_per_mol_K": 0, "ωB97M-V_Gibbs_energy_at_1_bar_kJ_per_mol": {"298 K": 142, "500 K": 141, "700 K": 140}, "D3(BJ)_dispersion's_part_of_PBE0's_value_kJ_per_mol": -0.4}, "saddle_in_PBE0-D3(BJ)": {"imaginary_wavenumber_cm⁻¹": 505, "breaking": [{"bond": "C–H", "length_Å": 1.701, "order": 0.38}, {"bond": "Zn–O", "length_Å": 2.068, "order": 0.1}], "forming": [{"bond": "Zn–H", "length_Å": 1.636, "order": 0.24}], "moving_hydrogen's_intrinsic_charge_e": -0.39, "centre's_intrinsic_charge_e": 1.28, "atoms_Å": "Zn 0.000 0.000 0.000; C -0.256 0.770 -1.745; H -1.292 1.090 -1.858; H 0.403 1.625 -1.899; H -0.037 0.025 -2.511; C -0.016 -2.490 2.173; C -0.551 -1.111 1.931; O -1.493 -0.914 1.102; H 0.078 -3.046 1.241; H -0.749 -3.007 2.802; H 0.938 -2.465 2.697; H 0.883 -0.447 1.302; H -0.455 -0.432 2.792"}}, "rates": {"method": "Transition-state theory for this one path, with no tunnelling or recrossing. It's capped where the step or its reverse would outrun the collisions of hard spheres 5 Å across. It's the forward rate alone, in the high-pressure limit, so a small molecule at a reactor's pressure can be far slower, and a surface far faster. The rates aren't checked against measurements, and an error of 10 kJ/mol changes one 8-fold at 300 °C. The methods share their entropies, whose error can be tenfold too, and isn't in the spread.", "200 °C": {"log10_of_the_rate_per_s": {"ωB97M-V": -2.6, "PBE0-D3(BJ)": -2.2, "r²SCAN-D4": -1.1, "ωB97M(2)": -3.0, "CCSD(T)": -2.7}, "spread_across_methods_in_powers_of_ten": 1.9, "in_ωB97M-V": {"set_by": "the saddle", "ΔH_kJ_per_mol": 142, "log10_of_the_prefactor_of_exp(−ΔH/RT)_per_s": 13.1}}, "300 °C": {"log10_of_the_rate_per_s": {"ωB97M-V": 0.3, "PBE0-D3(BJ)": 0.6, "r²SCAN-D4": 1.5, "ωB97M(2)": -0.1, "CCSD(T)": 0.2}, "spread_across_methods_in_powers_of_ten": 1.6, "in_ωB97M-V": {"set_by": "the saddle", "ΔH_kJ_per_mol": 142, "log10_of_the_prefactor_of_exp(−ΔH/RT)_per_s": 13.2}}, "400 °C": {"log10_of_the_rate_per_s": {"ωB97M-V": 2.3, "PBE0-D3(BJ)": 2.6, "r²SCAN-D4": 3.4, "ωB97M(2)": 2.0, "CCSD(T)": 2.2}, "spread_across_methods_in_powers_of_ten": 1.3, "in_ωB97M-V": {"set_by": "the saddle", "ΔH_kJ_per_mol": 142, "log10_of_the_prefactor_of_exp(−ΔH/RT)_per_s": 13.3}}}, "species": [{"species": "ZnMe(OEt)", "name": "ethoxo(methyl)zinc", "formula": "C3H8OZn", "spin": "singlet", "starts_relaxed": {"by the learned potential": 32, "by DFT, until clearly higher": 2}, "in_PBE0-D3(BJ)": {"bonds_to_the_centre": [{"ligand": "Me", "count": 1, "distances_Å": {"Zn–C": 1.904}, "bond_order": 0.67, "relaxed_force_constant_N_per_m": 246, "ligand's_intrinsic_charge_e": -0.52}, {"ligand": "OEt", "count": 1, "distances_Å": {"Zn–O": 1.768}, "bond_order": 0.4, "relaxed_force_constant_N_per_m": 337, "ligand's_intrinsic_charge_e": -0.76}], "angles_degrees": {"C–Zn–O": [175]}, "centre's_charge_e": {"intrinsic": 1.28, "Bader": 0.99}, "dipole_moment_D": 1.47, "highest_filled_level_eV": -7.06, "orbital_gap_eV": 6.63, "zero_point_energy_kJ_per_mol": 276.1, "entropy_at_298_K_J_per_mol_K": 375, "strongest_harmonic_infrared_bands_[cm⁻¹,km/mol]": [[656, 53], [719, 63], [1181, 202], [2984, 104], [3109, 44]], "atoms_Å": "Zn 0.000 0.000 0.000; C -1.569 -1.077 -0.049; H -1.333 -2.114 0.195; H -2.303 -0.715 0.673; H -2.025 -1.053 -1.041; C 0.490 2.860 0.996; C 1.719 2.214 0.389; O 1.529 0.887 -0.004; H 0.164 2.310 1.884; H 0.685 3.892 1.296; H -0.334 2.876 0.275; H 2.540 2.252 1.118; H 2.044 2.806 -0.478"}}, {"species": "ZnHMe", "name": "hydrido(methyl)zinc", "formula": "CH4Zn", "spin": "singlet", "starts_relaxed": {"by the learned potential": 24, "by DFT, until clearly higher": 3}, "in_PBE0-D3(BJ)": {"bonds_to_the_centre": [{"ligand": "H", "count": 1, "distances_Å": {"Zn–H": 1.526}, "bond_order": 0.55, "relaxed_force_constant_N_per_m": 220, "ligand's_intrinsic_charge_e": -0.51}, {"ligand": "Me", "count": 1, "distances_Å": {"Zn–C": 1.926}, "bond_order": 0.51, "relaxed_force_constant_N_per_m": 231, "ligand's_intrinsic_charge_e": -0.58}], "angles_degrees": {"C–Zn–H": [180]}, "centre's_charge_e": {"intrinsic": 1.1, "Bader": 0.77}, "dipole_moment_D": 0.49, "highest_filled_level_eV": -7.56, "orbital_gap_eV": 7.21, "zero_point_energy_kJ_per_mol": 108.8, "entropy_at_298_K_J_per_mol_K": 253, "strongest_harmonic_infrared_bands_[cm⁻¹,km/mol]": [[438, 75], [574, 15], [706, 131], [1940, 223], [3123, 22]], "atoms_Å": "Zn 0.000 0.000 0.000; H -0.489 -0.570 1.329; C 0.618 0.719 -1.676; H -0.087 0.501 -2.482; H 1.585 0.294 -1.955; H 0.734 1.804 -1.620"}}, {"species": "MeCHO", "name": "acetaldehyde", "formula": "C2H4O", "smiles": "CC=O", "spin": "singlet"}], "run_times": ["search over shapes, conformers and spins, with the learned potential OrbMol-v2, 3 runs (6 to 13 atoms): 18 to 37 s each on 4 vCPUs (AMD EPYC, Intel Xeon).", "PBE0-D3(BJ) relaxations and vibrations, in the DFT code, 3 runs (6 to 13 atoms): 23 to 152 s each on 4 vCPUs (AMD EPYC).", "single points in four functionals, with PBE0's charges and bond orders, in the DFT code, 4 runs (6 to 13 atoms): 18 to 123 s each on 4 vCPUs (AMD EPYC).", "CCSD(T) in a triple-zeta basis, and MP2 in a quadruple-zeta one, in the DFT code, 2 runs (13 atoms): 74 to 98 s each on 16 vCPUs (AMD EPYC, Intel Xeon).", "CCSD(T) in a triple-zeta basis, and MP2 in a quadruple-zeta one, in the DFT code (6 atoms): 12 s on 8 vCPUs (AMD EPYC).", "CCSD(T) in a triple-zeta basis, and MP2 in a quadruple-zeta one, in the DFT code (7 atoms): 10 s on 4 vCPUs (AMD EPYC).", "search for the saddle point, with the learned potential OrbMol-v2 (13 atoms): 105 s on 4 vCPUs (Intel Xeon).", "PBE0-D3(BJ) saddle search and vibrations, in the DFT code (13 atoms): 102 s on 4 vCPUs (AMD EPYC)."]}